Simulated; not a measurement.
{"formula": "ZnBe2S3", "space_group": "Fdd2", "property": "point defect", "of": {"defect": "Al on Be's site", "site": ["Be", "8a", 0, 0, 0.4999]}, "method": {"name": "r²SCAN supercell at one k-point, searched from several starting structures in PBEsol, corrected for its size, and set against HSE06's band edges", "program": "VASP 6.6.1, with our DFT code for the band edges and the permittivity, and pydefect 0.10.1 for the correction"}, "notes": ["The remaining notes are on the crystal's structure and ground state.", "The gap in r²SCAN is typically 20 to 30% too narrow, by our tests."], "caution": "Some of these results are doubtful; see the notes after them.", "values": {"host_band_gap_eV": 4.1, "stable_charges": [1, -1], "further_charges_may_be_stable": true, "transition_levels": [{"charges": "+1/-1", "above_valence_band_eV": 3.91, "below_conduction_band_eV": 0.19}], "formation_energy_with_fermi_level_at_valence_band_top_eV": {"+1": -2.06, "-1": 5.77, "-2": 10.64}, "formation_energy_with_fermi_level_in_mid_gap_eV": -0.01, "growth_for_these_energies": {"favours_the_defect": "most", "chemical_potentials_from_elements_at_0_K_eV": {"Al": -0.28, "Be": -0.48}, "in_equilibrium_with": ["the phases into which the crystal would decompose, in its place", "elemental Zn", "solid BeS from the Materials Project", "solid ZnS from the Materials Project", "solid ZnAl₂S₄ from the Materials Project"]}}, "structure": {"cell": {"a": 7.148, "b": 21.424, "c": 10.031}, "sites": [["Zn", "16b", 0.0017, 0.1696, 0], ["Be", "8a", 0, 0, 0.0005], ["Be", "8a", 0, 0, 0.4999], ["Be", "16b", 0.0009, 0.1656, 0.4991], ["S", "16b", 0.0018, 0.2576, 0.1332], ["S", "16b", 0.0161, 0.4212, 0.6233], ["S", "16b", 0.0162, 0.0825, 0.6174]], "relaxed_in": "r²SCAN", "starting_structure": "a calculated one from the Alexandria database"}, "ground_state": {"method": "r²SCAN", "program": "our DFT code", "energy_above_hull_meV_per_atom": 19, "magnetic_order": "none"}, "notes_on_the_results": {"notes": ["Charges from +1 to −3 were calculated, in a supercell of 72 atoms whose images lie 10.0 Å apart. There, at one mean-value k-point, away from Γ, VASP relaxed 21 defect structures with PBEsol, and then, with r²SCAN, the best at each charge that the defect held. A relaxation stops, often at its first step in the second functional, once it is predicted to gain under 4 meV more in the first or 8 meV in the second, and that gain is counted. One that runs out of steps may have up to 50 meV left. The size correction (after Kumagai and Oba) uses a static permittivity of 7.7 to 7.8 by axis. Of three sites it is on the one that is lowest at a charge of +1, by 0.05 and 0.08 eV in PBEsol. Its other charges were started only there, and on another site its levels may differ.", "Aligned by the mean electrostatic potential, HSE06's valence-band top lies 0.46 eV below r²SCAN's, and its conduction-band bottom 0.09 eV above r²SCAN's, whose gap is 3.56 eV with the supercell's settings. Unless it is said below, a deep level stays put while those edges move, so its depth changes by that edge's shift.", "The level (+1/−1) is where those two charges cross, but the charge 0 may be stable between them, since the search for a trapped electron found only one that has at most a quarter of its orbital on any one atom, and whose depth this method can't give. Such a carrier can still be a small polaron that one atom shares with its neighbours. By r²SCAN or r²SCAN+rVV10, with the self-interaction taken out, most that we examined had over two thirds of their orbital on seven atoms. The charge of −1 may not be stable at all, since the state at a charge of 0 may lie lower.", "At a charge of +1, it has 4 S at 2.26 Å, where Be had 4 S at 2.14 Å. At a charge of −1, it has 4 S at 2.30 to 2.47 Å and 1 Zn at 2.37 Å, where Be had 4 S at 2.14 Å, and lies 0.5 Å off the site, and one Zn atom has moved 0.9 Å towards the defect's site.", "These energies put the crystal 19 meV per atom above its competing phases of other formulas, which is within the functional's error, so it is taken as level with them, which narrows the chemical potentials' range or fixes them.", "These further numbers aren't settled. A state at a charge of 0 isn't counted, since a carrier might trap itself more deeply. If it is counted, then by r²SCAN's own states, at +1, 0, −1, −2 and −3, the metastable (+1/0) lies 0.12 eV below the conduction-band bottom. At a charge of 0 the search for a trapped electron found one that is bound by 0.35 eV, but only 24% of it lies on its leading atom. The distortion that traps the electron costs 0.99 eV, so that its light would peak at 2.77 eV.", "With the Fermi level at the valence-band top, the formation energy is 15.30 eV at a charge of −3. By these runs that charge is never stable, and in a larger cell the defect may not keep it.", "With the Fermi level less than 2.06 eV above the valence-band top its energy is below zero, so it would form until it had pushed the Fermi level back.", "Only the nearest neighbours are listed, so longer bonds may be left out. HSE06 often makes so wide a gap too narrow, by a few tenths of an eV or, in the widest, by over 2 eV, so levels may lie further from one edge or both than is given, and one just inside the true gap may be missed. The edges' error also passes into the formation energies of charged states, and of those with a shallow or localised carrier."], "on_the_method": {"known_error": "Twenty donors' levels were 0.15 eV from measured ones on average, but the seven deeper than 0.1 eV were 0.4 off and the worst 1.4; formation energies were 0.5 eV off for Schottky and Frenkel pairs, nearly all in halides, and a like calculation of neutral oxygen vacancies was 0.8 eV off."}}, "run_times": {"this_property": ["Our DFT code, r²SCAN single point (24 atoms, 32 k-points): 13 s on 4 vCPUs (Intel Xeon).", "Our DFT code, HSE06 single point with band energies (24 atoms, 15 k-points, bands at 1 k-point): 45 s on 16 vCPUs (AMD EPYC).", "Our DFT code, r²SCAN single point with band energies (24 atoms, 63 k-points, bands at 4 k-points): 18 s on 4 vCPUs (Intel Xeon).", "Our DFT code, r²SCAN DFPT Γ-point phonons, permittivity and Born charges with their ground state (24 atoms, 32 k-points, further k-points of its own for the field's response): 78 s on 16 vCPUs (AMD EPYC).", "pydefect, finite-size charge corrections, 30 runs: 2 to 6 s each on 4 vCPUs (AMD EPYC), summing to 1.7 min.", "Its runs, timed or not, include those on the perfect crystal, and any on an element, but not those behind its hull of competing phases."]}}